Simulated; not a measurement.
{"formula": "MnSiO3", "space_group": "P-1", "property": "surface energy and band edges", "of": {"face": "(0 1 -1)", "termination": "half a plane of O, with Mn (out of MnO) at 0.36 Å, O (out of MnO) at 0.77 Å, half a plane of O at 1.04 Å and Si at 1.25 Å beneath it as cut"}, "method": {"name": "r²SCAN+U (U = 1.7 eV on Mn) on a slab, with HSE06 for the band edges that are marked so", "program": "dft", "known_error": "Magnets with a gap are untested, and on ten faces of other crystals ionisation energies were on average 0.8 eV too low in r²SCAN and 0.4 eV off in HSE06, and up to 1.7 and 1.1 too low. No slab in those tests had a U."}, "notes": ["The slab was started in the crystal's magnetic order, and no other was tried at the face.", "The band edges are the crystal's own, and leave out the face's states in the gap.", "The moments are sizes, for each element's outermost atoms, however deep those lie. Each is within a sphere whose radius is about 0.4 of its atom's shortest bond, so a change in that bond at the face changes the value by that alone.", "The cut isn't flat, but goes round some atoms.", "With a U, the d or f electrons at a face may have several states, and no other was sought.", "The slab is bare and stoichiometric. A learned potential (PET-OMat) chose its cut and starting positions, from which r²SCAN+U relaxed it, with its middle held. A reconstruction may have been missed.", "The remaining notes are on the crystal's structure and ground state.", "In our tests on oxides of divalent Mn or Ni, the gap in r²SCAN with a U was mostly too narrow, by up to 1.8 eV.", "r²SCAN+U can choose the wrong magnetic order, or give one to a crystal that really has none."], "caution": "The crystal's structure or ground state is in some doubt; see the notes after the results.", "values": {"surface_energy_J_per_m2": 0.69, "ionisation_energy_eV": 6.3, "electron_affinity_eV": 3.04, "ionisation_energy_hse06_eV": 6.95, "electron_affinity_hse06_eV": 2.68, "gap_at_face_eV": 2.83, "filled_surface_states_above_valence_top_eV": 0.43, "tensile_surface_stress_averaged_over_directions_N_per_m": 1.0, "outer_atoms_move_out_from_slab_middle_A": {"O": 0.04}, "moment_within_spheres_of_topmost_atoms_μB": {"Mn": 4.03}, "their_moment_within_spheres_in_the_crystal_μB": {"Mn": 4.24}}, "structure": {"cell": {"a": 6.706, "b": 7.642, "c": 11.86, "alpha": 105.6, "beta": 92.3, "gamma": 94.4}, "sites": [["Mn", "2i", 0.0285, 0.1229, 0.1467], ["Mn", "2i", 0.1296, 0.316, 0.4455], ["Mn", "2i", 0.1851, 0.5089, 0.7292], ["Mn", "2i", 0.2004, 0.6986, 0.0278], ["Mn", "2i", 0.3464, 0.9657, 0.2925], ["Si", "2i", 0.1507, 0.076, 0.6538], ["Si", "2i", 0.2456, 0.2545, 0.9091], ["Si", "2i", 0.2989, 0.5486, 0.2662], ["Si", "2i", 0.3628, 0.7404, 0.5335], ["Si", "2i", 0.4967, 0.2237, 0.1226], ["O", "2i", 0.0426, 0.0441, 0.3187], ["O", "2i", 0.0587, 0.1544, 0.9587], ["O", "2i", 0.1063, 0.2515, 0.6107], ["O", "2i", 0.11, 0.4053, 0.2689], ["O", "2i", 0.1858, 0.4511, 0.9032], ["O", "2i", 0.1954, 0.5995, 0.5658], ["O", "2i", 0.2603, 0.6961, 0.1951], ["O", "2i", 0.2664, 0.7982, 0.8704], ["O", "2i", 0.2824, 0.9449, 0.5589], ["O", "2i", 0.2984, 0.1398, 0.7765], ["O", "2i", 0.339, 0.0696, 0.1435], ["O", "2i", 0.3897, 0.6762, 0.3932], ["O", "2i", 0.4196, 0.23, 0.3997], ["O", "2i", 0.4481, 0.2587, 0.9927], ["O", "2i", 0.484, 0.4265, 0.2161]], "relaxed_in": "r²SCAN+U (U = 1.7 eV on Mn)", "starting_structure": "a measured one from the Crystallography Open Database", "slab": {"atoms": 150, "thickness_A": 21.3, "surface_cell": {"a": 6.71, "b": 12.26, "gamma": 85.0}}}, "ground_state": {"method": "r²SCAN+U", "program": "dft", "energy_above_hull_meV_per_atom": 0, "magnetic_order": "ferrimagnetic", "kind_of_order_is_decided_in_this_method": false}, "notes_on_the_results": {"notes": ["The cut breaks 14.7 Mn–O (2.12 to 2.37 Å) bonds per nm², besides 2.4 Mn–O (2.86 Å) contacts, for the two new faces together.", "The remaining notes are on the crystal's structure and ground state.", "The magnetic order is undecided, since the lowest states are too close to rank with confidence.", "The gap depends on the order: in r²SCAN+U and on the same k-points, another state, with opposed spins and no net moment, has a gap that is 0.08 eV wider."]}, "run_times": {"this_property": ["The learned potential PET-OMat, first guess at the structure, which DFT may not use (50 atoms): 29 s on 4 vCPUs (AMD EPYC).", "The learned potential PET-OMat, screening and relaxations of candidate slabs, 6 runs: from 9 s (at most 96 atoms) to 32 min (at most 200 atoms, 13 faces) on 16 vCPUs, summing to 51 min.", "r²SCAN+U relaxation in a fixed cell, 5 runs (spin-polarised, cell with vacuum): from 1.9 min (100 atoms, 6 k-points, 5 steps) to 12 min (250 atoms, 4 k-points, 6 steps) on 16 vCPUs (AMD EPYC), summing to 29 min.", "r²SCAN+U single point, 9 runs (spin-polarised): from 34 s (100 atoms, 2 k-points, cell with vacuum) to 9.7 min (250 atoms, 6 k-points, cell with vacuum) on 16 vCPUs, summing to 23 min.", "r²SCAN+U single point (50 atoms, 30 k-points, spin-polarised): 2.8 min on 4 vCPUs (Intel Xeon Platinum 8488C).", "r²SCAN+U single point with band energies, 4 runs (spin-polarised): from 26 s (50 atoms, 12 k-points, bands at 1 k-point) to 24 min (250 atoms, 6 k-points, bands at 14 k-points, cell with vacuum) on 16 vCPUs (AMD EPYC), summing to 35 min.", "HSE06 single point with band energies (50 atoms, 12 k-points, bands at 3 k-points, spin-polarised): 1.8 min on 32 vCPUs (AMD EPYC).", "HSE06 single point, 2 runs (2 k-points, spin-polarised, cell with vacuum): 38 min (100 atoms) and 2.6 h (150 atoms) on 32 vCPUs (AMD EPYC).", "Together these used 141 vCPU-hours.", "These runs were for 3 cuts of its faces together."]}}